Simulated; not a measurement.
{"series": "A free film of a compound in the phase monoclinic (P2₁/c) with (100) faces, 8 layers of cations thick, at its crystal's own lattice, bare", "what_changes": "the compound", "about": "These values are gathered from the members' own records, and the series may have further members that aren't given here. A pair of members is compared in the methods that have both. The methods disagree on it if two put it in opposite orders, each by more than any stated margin, and it's otherwise too close to tell if one is within that margin. Signs are counted likewise. A percentage is null where the mean size is within the margin. Agreement between methods doesn't show that they're right.", "quantities": [{"quantity": "the mean surface energy of its two faces, in J/m²", "methods_and_checks": ["Single points, in VASP unless another code is named, on r²SCAN+rVV10 structures that the learned potential PET-MAD searched, at 0 K with static nuclei. One-shot HSE06 is HSE06's energy and levels on r²SCAN+rVV10's orbitals, without self-consistency. r²SCAN+rVV10's bare surface energies, as means over Wulff shapes, against 17 measured on oxides, nearly all by calorimetry on powders: 28% off on average (our mark is 25%), and 7 are too large in size; the changes between them are 79% off (mark 50%), and 37 of 49 go the right way. This missed our marks. The measurements disagree too: monoclinic ZrO2 has 3.45 J/m² by its heat of solution (Radha et al., 2009), and 1.93 by that of adsorbing water (Drazin and Castro, 2015). r²SCAN+rVV10's shifts of the outer atoms, against 18 from diffraction on TiO2, Al2O3, MgO and ZnO: 64% off on average (our mark is 40%), and 12 are too large in size; 16 of 18 have the right sign. This missed our marks. A search with twice the effort, from another seed, found a lower form, by over 0.02 J/m², in 0 of 40 bare films that keep their phase. The largest gain was 0.00 J/m², or 0% of their mean surface energy. The records give the forms so found, but a film with no such start may have missed as much."], "members": [{"member": "HfO2", "r²SCAN+rVV10": 2.202, "r²SCAN": 1.964, "PBEsol": 1.814, "LDA": 2.034, "one-shot HSE06": 1.825, "HSE06": 1.821}, {"member": "ZrO2", "r²SCAN+rVV10": 1.952, "r²SCAN": 1.731, "PBEsol": 1.599, "LDA": 1.821, "one-shot HSE06": 1.627, "HSE06": 1.625}, {"member": "Hf0.5Zr0.5O2", "r²SCAN+rVV10": 2.064, "r²SCAN": 1.834, "PBEsol": 1.696, "LDA": 1.918, "one-shot HSE06": 1.717, "HSE06": 1.714}], "agreement": {"margin": 0.02, "all methods": {"on_each_member's_sign": {"agree": 3, "disagree": 0}, "on_each_pair's_order": {"agree": 3, "disagree": 0}}, "r²SCAN against r²SCAN+rVV10": {"on_each_member's_sign": {"agree": 3, "disagree": 0}, "on_each_pair's_order": {"agree": 3, "disagree": 0}, "mean_difference": -0.23, "mean_absolute_difference_as_percent_of_the_mean_size": 11.1, "mean_absolute_difference_in_changes_between_members_as_percent_of_their_mean_size": 6.8}, "PBEsol against r²SCAN+rVV10": {"on_each_member's_sign": {"agree": 3, "disagree": 0}, "on_each_pair's_order": {"agree": 3, "disagree": 0}, "mean_difference": -0.37, "mean_absolute_difference_as_percent_of_the_mean_size": 17.8, "mean_absolute_difference_in_changes_between_members_as_percent_of_their_mean_size": 14.0}, "LDA against r²SCAN+rVV10": {"on_each_member's_sign": {"agree": 3, "disagree": 0}, "on_each_pair's_order": {"agree": 3, "disagree": 0}, "mean_difference": -0.148, "mean_absolute_difference_as_percent_of_the_mean_size": 7.2, "mean_absolute_difference_in_changes_between_members_as_percent_of_their_mean_size": 14.8}, "one-shot HSE06 against r²SCAN+rVV10": {"on_each_member's_sign": {"agree": 3, "disagree": 0}, "on_each_pair's_order": {"agree": 3, "disagree": 0}, "mean_difference": -0.35, "mean_absolute_difference_as_percent_of_the_mean_size": 16.9, "mean_absolute_difference_in_changes_between_members_as_percent_of_their_mean_size": 20.8}, "HSE06 against r²SCAN+rVV10": {"on_each_member's_sign": {"agree": 3, "disagree": 0}, "on_each_pair's_order": {"agree": 3, "disagree": 0}, "mean_difference": -0.353, "mean_absolute_difference_as_percent_of_the_mean_size": 17.0, "mean_absolute_difference_in_changes_between_members_as_percent_of_their_mean_size": 21.6}}}, {"quantity": "the film's energy over the compound's usual crystal, in meV per cation", "methods_and_checks": ["Single points, in VASP unless another code is named, on r²SCAN+rVV10 structures that the learned potential PET-MAD searched, at 0 K with static nuclei. One-shot HSE06 is HSE06's energy and levels on r²SCAN+rVV10's orbitals, without self-consistency. r²SCAN+rVV10's bare surface energies, as means over Wulff shapes, against 17 measured on oxides, nearly all by calorimetry on powders: 28% off on average (our mark is 25%), and 7 are too large in size; the changes between them are 79% off (mark 50%), and 37 of 49 go the right way. This missed our marks. The measurements disagree too: monoclinic ZrO2 has 3.45 J/m² by its heat of solution (Radha et al., 2009), and 1.93 by that of adsorbing water (Drazin and Castro, 2015). r²SCAN+rVV10's shifts of the outer atoms, against 18 from diffraction on TiO2, Al2O3, MgO and ZnO: 64% off on average (our mark is 40%), and 12 are too large in size; 16 of 18 have the right sign. This missed our marks. A search with twice the effort, from another seed, found a lower form, by over 0.02 J/m², in 0 of 40 bare films that keep their phase. The largest gain was 0.00 J/m², or 0% of their mean surface energy. The records give the forms so found, but a film with no such start may have missed as much."], "members": [{"member": "HfO2", "r²SCAN+rVV10": 467.3, "r²SCAN": 416.8, "PBEsol": 385.1, "LDA": 431.7, "one-shot HSE06": 387.4, "HSE06": 386.5}, {"member": "ZrO2", "r²SCAN+rVV10": 421.7, "r²SCAN": 373.9, "PBEsol": 345.4, "LDA": 393.3, "one-shot HSE06": 351.5, "HSE06": 351.1}, {"member": "Hf0.5Zr0.5O2", "r²SCAN+rVV10": 441.9, "r²SCAN": 392.7, "PBEsol": 363.1, "LDA": 410.6, "one-shot HSE06": 367.7, "HSE06": 366.9}], "agreement": {"margin": 3.0, "all methods": {"on_each_member's_sign": {"agree": 3, "disagree": 0}, "on_each_pair's_order": {"agree": 3, "disagree": 0}}, "r²SCAN against r²SCAN+rVV10": {"on_each_member's_sign": {"agree": 3, "disagree": 0}, "on_each_pair's_order": {"agree": 3, "disagree": 0}, "mean_difference": -49.2, "mean_absolute_difference_as_percent_of_the_mean_size": 11.1, "mean_absolute_difference_in_changes_between_members_as_percent_of_their_mean_size": 5.9}, "PBEsol against r²SCAN+rVV10": {"on_each_member's_sign": {"agree": 3, "disagree": 0}, "on_each_pair's_order": {"agree": 3, "disagree": 0}, "mean_difference": -79.1, "mean_absolute_difference_as_percent_of_the_mean_size": 17.8, "mean_absolute_difference_in_changes_between_members_as_percent_of_their_mean_size": 12.9}, "LDA against r²SCAN+rVV10": {"on_each_member's_sign": {"agree": 3, "disagree": 0}, "on_each_pair's_order": {"agree": 3, "disagree": 0}, "mean_difference": -31.8, "mean_absolute_difference_as_percent_of_the_mean_size": 7.2, "mean_absolute_difference_in_changes_between_members_as_percent_of_their_mean_size": 15.8}, "one-shot HSE06 against r²SCAN+rVV10": {"on_each_member's_sign": {"agree": 3, "disagree": 0}, "on_each_pair's_order": {"agree": 3, "disagree": 0}, "mean_difference": -74.8, "mean_absolute_difference_as_percent_of_the_mean_size": 16.9, "mean_absolute_difference_in_changes_between_members_as_percent_of_their_mean_size": 21.3}, "HSE06 against r²SCAN+rVV10": {"on_each_member's_sign": {"agree": 3, "disagree": 0}, "on_each_pair's_order": {"agree": 3, "disagree": 0}, "mean_difference": -75.5, "mean_absolute_difference_as_percent_of_the_mean_size": 17.0, "mean_absolute_difference_in_changes_between_members_as_percent_of_their_mean_size": 22.4}}}, {"quantity": "the film's gap, in eV", "methods_and_checks": ["Single points, in VASP unless another code is named, on r²SCAN+rVV10 structures that the learned potential PET-MAD searched, at 0 K with static nuclei. One-shot HSE06 is HSE06's energy and levels on r²SCAN+rVV10's orbitals, without self-consistency. The crystals' ionisation energies in HSE06, one-shot or self-consistent, against 9 from photoemission on oxides and GaN: 7% off on average (our mark is 10%), and 3 are too large in size; the changes between them are 71% off (mark 50%), and 24 of 27 go the right way. This missed our marks. A search with twice the effort, from another seed, found a lower form, by over 0.02 J/m², in 0 of 40 bare films that keep their phase. The largest gain was 0.00 J/m², or 0% of their mean surface energy. The records give the forms so found, but a film with no such start may have missed as much. One-shot gaps are wider than self-consistent ones by 10% in TiO2, 32% in CeO2, and within 5% of them in our other compounds that had both."], "members": [{"member": "HfO2", "r²SCAN+rVV10": 4.19, "one-shot HSE06": 5.38, "HSE06": 5.26}, {"member": "ZrO2", "r²SCAN+rVV10": 3.94, "one-shot HSE06": 5.11, "HSE06": 4.99}, {"member": "Hf0.5Zr0.5O2", "r²SCAN+rVV10": 3.98, "one-shot HSE06": 5.17, "HSE06": 5.04}], "agreement": {"margin": 0.05, "all methods": {"on_each_member's_sign": {"agree": 3, "disagree": 0}, "on_each_pair's_order": {"agree": 2, "disagree": 0, "too_close_to_tell": 1}}, "one-shot HSE06 against r²SCAN+rVV10": {"on_each_member's_sign": {"agree": 3, "disagree": 0}, "on_each_pair's_order": {"agree": 2, "disagree": 0, "too_close_to_tell": 1}, "mean_difference": 1.18, "mean_absolute_difference_as_percent_of_the_mean_size": 29.3, "mean_absolute_difference_in_changes_between_members_as_percent_of_their_mean_size": 8.0}, "HSE06 against r²SCAN+rVV10": {"on_each_member's_sign": {"agree": 3, "disagree": 0}, "on_each_pair's_order": {"agree": 2, "disagree": 0, "too_close_to_tell": 1}, "mean_difference": 1.06, "mean_absolute_difference_as_percent_of_the_mean_size": 26.3, "mean_absolute_difference_in_changes_between_members_as_percent_of_their_mean_size": 8.0}}}, {"quantity": "the crystal's ionisation energy through the film's faces, as their mean, in eV", "methods_and_checks": ["Single points, in VASP unless another code is named, on r²SCAN+rVV10 structures that the learned potential PET-MAD searched, at 0 K with static nuclei. One-shot HSE06 is HSE06's energy and levels on r²SCAN+rVV10's orbitals, without self-consistency. The crystals' ionisation energies in HSE06, one-shot or self-consistent, against 9 from photoemission on oxides and GaN: 7% off on average (our mark is 10%), and 3 are too large in size; the changes between them are 71% off (mark 50%), and 24 of 27 go the right way. This missed our marks. A search with twice the effort, from another seed, found a lower form, by over 0.02 J/m², in 0 of 40 bare films that keep their phase. The largest gain was 0.00 J/m², or 0% of their mean surface energy. The records give the forms so found, but a film with no such start may have missed as much. One-shot gaps are wider than self-consistent ones by 10% in TiO2, 32% in CeO2, and within 5% of them in our other compounds that had both."], "members": [{"member": "HfO2", "r²SCAN+rVV10": 7.93, "one-shot HSE06": 8.67, "HSE06": 8.67}, {"member": "ZrO2", "r²SCAN+rVV10": 7.76, "one-shot HSE06": 8.5, "HSE06": 8.5}, {"member": "Hf0.5Zr0.5O2", "r²SCAN+rVV10": 7.82, "one-shot HSE06": 8.56, "HSE06": 8.56}], "agreement": {"margin": 0.05, "all methods": {"on_each_member's_sign": {"agree": 3, "disagree": 0}, "on_each_pair's_order": {"agree": 3, "disagree": 0}}, "one-shot HSE06 against r²SCAN+rVV10": {"on_each_member's_sign": {"agree": 3, "disagree": 0}, "on_each_pair's_order": {"agree": 3, "disagree": 0}, "mean_difference": 0.74, "mean_absolute_difference_as_percent_of_the_mean_size": 9.4, "mean_absolute_difference_in_changes_between_members_as_percent_of_their_mean_size": 0.0}, "HSE06 against r²SCAN+rVV10": {"on_each_member's_sign": {"agree": 3, "disagree": 0}, "on_each_pair's_order": {"agree": 3, "disagree": 0}, "mean_difference": 0.74, "mean_absolute_difference_as_percent_of_the_mean_size": 9.4, "mean_absolute_difference_in_changes_between_members_as_percent_of_their_mean_size": 0.0}}}, {"quantity": "the mean surface stress, in N/m", "methods_and_checks": ["Single points, in VASP unless another code is named, on r²SCAN+rVV10 structures that the learned potential PET-MAD searched, at 0 K with static nuclei. One-shot HSE06 is HSE06's energy and levels on r²SCAN+rVV10's orbitals, without self-consistency. It hasn't been checked against measurements. A search with twice the effort, from another seed, found a lower form, by over 0.02 J/m², in 0 of 40 bare films that keep their phase. The largest gain was 0.00 J/m², or 0% of their mean surface energy. The records give the forms so found, but a film with no such start may have missed as much."], "members": [{"member": "HfO2", "r²SCAN+rVV10": 0.23}, {"member": "ZrO2", "r²SCAN+rVV10": 0.06}, {"member": "Hf0.5Zr0.5O2", "r²SCAN+rVV10": 0.14}]}]}